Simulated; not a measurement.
{"series": "NiCp(NO)* → Ni(Cp)* + NO* (Cp is cyclopentadienyl, C5H5) on NiSi₂(111)", "what_changes": "the layer that covers the face", "about": "These values are gathered from the members' own records, and the series may have further members that aren't given here. A pair of members is compared in the methods that have both. The methods disagree on it if two put it in opposite orders, each by more than any stated margin, and it's otherwise too close to tell if one is within that margin. Signs are counted likewise. A percentage is null where the mean size is within the margin. Agreement between methods doesn't show that they're right.", "quantities": [{"quantity": "the top above the free molecule, in eV", "methods_and_checks": ["Plane-wave PAW DFT. rev-vdW-DF2 made the structures and vibrations, from starts that learned potentials proposed, and r²SCAN+rVV10, optB88-vdW and RPBE are single points on those structures. optB88-vdW is close kin to rev-vdW-DF2, so their agreement shows little. RPBE has no dispersion, so it binds large fragments too weakly, to the slab and to each other. A star marks what is adsorbed. Energies are electronic, with no zero-point energy unless they say so. PET-MAD ran with D3 dispersion. A covered cell keeps its whole layer, and no barrier to getting through that is counted. Against 15 barriers of small molecules on Ru, Rh, Ir and NiAl, derived from measurements (three are those of functionals that match molecular beams, one of them RPBE), the mean absolute error was 0.41 eV (46% of the mean size) in rev-vdW-DF2, 0.50 (55%) in r²SCAN+rVV10, 0.35 (39%) in optB88-vdW and 0.16 (18%) in RPBE. On average rev-vdW-DF2 put the 7 from the gas 0.56 eV (77%) too low, the 5 splittings on the surface 0.29 eV (31%) too low and the 3 recombinations 0.28 eV (22%) too high. In rev-vdW-DF2, 29 differences between them of over 0.2 eV (0.87 on average) were 58% off, and 86% had the right sign. So rev-vdW-DF2 missed our pass mark (0.2 eV and 25%, with differences under 50% off and 85% right in sign). RPBE met it. Trends between faces are barely tested. No measured case had a halogen, a precursor or a large ligand, or was on Mo or a silicide. That check is of clean faces. Among spectators only two values were checked, water's binding among O on Ru and CO's barrier to burning among O on Rh (with 0.44 of a layer, against the measured 0.5), and the mean absolute error was 0.18 eV (20% of the mean size) in rev-vdW-DF2, 0.33 (37%) in r²SCAN+rVV10, 0.18 (21%) in optB88-vdW and 0.27 (30%) in RPBE. These are too few for a pass."], "members": [{"member": "none", "rev-vdW-DF2": -1.09, "r²SCAN+rVV10": -1.33, "optB88-vdW": -1.16, "RPBE": 0.22}, {"member": "N(CH3)2*, 3 in the cell, or 2.6 a nm²", "rev-vdW-DF2": -0.82, "r²SCAN+rVV10": -1.2, "optB88-vdW": -1.07, "RPBE": 1.06}, {"member": "CH3*, 6 in the cell, or 5.2 a nm²", "rev-vdW-DF2": -0.45, "r²SCAN+rVV10": -0.69, "optB88-vdW": -0.62, "RPBE": 1.26}, {"member": "I*, 6 in the cell, or 5.2 a nm²", "note": "Its own record lists doubts.", "rev-vdW-DF2": -0.22, "r²SCAN+rVV10": -0.48, "optB88-vdW": -0.34, "RPBE": 1.77}, {"member": "Cl*, 9 in the cell, or 7.8 a nm²", "note": "On the lowest proposed path DFT couldn't converge this step's saddle, so the barrier is only an estimate, which may be too high or too low. Its own record lists doubts. ", "rev-vdW-DF2": 0.71, "r²SCAN+rVV10": 0.49, "optB88-vdW": 0.38, "RPBE": 3.0}, {"member": "H*, 9 in the cell, or 7.8 a nm²", "note": "Its own record lists doubts. ", "rev-vdW-DF2": 0.05, "r²SCAN+rVV10": -0.06, "optB88-vdW": 0.0, "RPBE": 1.57}, {"member": "Ni*, 18 in the cell, or 15.6 a nm²", "rev-vdW-DF2": -1.63, "r²SCAN+rVV10": -2.05, "optB88-vdW": -1.57, "RPBE": -0.1}, {"member": "Si*, 18 in the cell, or 15.6 a nm²", "note": "Its own record lists doubts. ", "r²SCAN+rVV10": -0.98, "optB88-vdW": -1.09, "RPBE": 0.89}]}]}